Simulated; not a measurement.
{"formula": "Y2CoZn2", "space_group": "C2/m", "property": "Bader charges", "method": {"name": "r²SCAN, with Bader's analysis of the density", "program": "our DFT code", "known_error": "In our tests on over 100 crystals, our DFT code's and VASP's mean charges of an element differed by 0.01 e in the median, and by about 0.3 e at most, in perchlorates, where our DFT code's match a calculation with all the electrons."}, "notes": ["Sites are numbered by element in the order of the structure's list, and are given only where an element's atoms differ by 0.05 e or more.", "A Bader charge is not an oxidation state: in a salt it's usually smaller, and in an alloy it also counts how the atoms share the space.", "Our own script averages the atoms' charges, and gives any maximum of the density on a bond between two like atoms of a non-metal or metalloid to those atoms.", "Electrons between the atoms, as in an electride, count as an atom's unless the density has a maximum there.", "The remaining notes are on the crystal's structure and ground state.", "r²SCAN puts the magnetic metals Cr, Fe and Co too low in energy beside many of their compounds, so one that has been made can seem unstable, most of all where that element is among its competing phases.", "r²SCAN can give a metal moments that are too large, or that the real one lacks, and can choose the wrong order."], "caution": "The crystal's structure or ground state is in some doubt; see the notes after the results.", "structure": {"cell": {"a": 10.661, "b": 3.694, "c": 11.043, "beta": 111.02}, "sites": [["Y", "4i", -0.0046, 0, 0.3338], ["Y", "4i", 0.1942, 0, 0.1237], ["Co", "4i", 0.3064, 0, 0.6841], ["Zn", "4i", 0.3177, 0, 0.4513], ["Zn", "4i", 0.4719, 0, 0.1068]], "relaxed_in": "r²SCAN", "starting_structure": "a calculated one from the Alexandria database"}, "values": {"mean_charges_e": {"Y": 1.51, "Co": -1.14, "Zn": -0.94}, "charges_of_unlike_sites_e": {"Y1": 1.54, "Y2": 1.48, "Zn1": -0.64, "Zn2": -1.24}, "mean_basin_volumes_Å3": {"Y": 17.4, "Co": 20.3, "Zn": 23.1}}, "ground_state": {"method": "r²SCAN", "program": "our DFT code", "energy_above_hull_meV_per_atom": 74, "magnetic_order": "antiferromagnetic", "kind_of_order_is_decided_in_this_method": false}, "notes_on_the_results": {"notes": ["The remaining notes are on the crystal's structure and ground state.", "The crystal's relaxation moved far from the starting structure.", "The magnetic order is undecided, since the lowest states are too close to rank with confidence."]}, "run_times": {"this_property": ["Our DFT code, r²SCAN single point with Bader charges (20 atoms, 320 k-points, spin-polarised): 3.3 min on 16 vCPUs (AMD EPYC)."]}}